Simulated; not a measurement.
{"molecule": "B2Cl4", "what": "The cross section and rate for the ionisation of diboron tetrachloride by electrons, with its polarisability, in the gas", "formula": "B2Cl4", "smiles": "ClB(Cl)B(Cl)Cl", "about": "Each species is calculated as one molecule in vacuum, in its lowest form found. Molecules are chosen to fill series, and some have never been made.", "series": ["The ions of the diboron compounds B2X4, in the gas"], "method": {"structure": "The lowest form found of the neutral, a singlet, from starts that the learned potential OrbMol-v2 proposed. It was relaxed in ωB97X-D3(BJ), in PySCF.", "cross_section": "The binary-encounter-Bethe (BEB) model of Kim and Rudd (Phys. Rev. A 50, 3954), a formula with no fitted constant, on the binding and kinetic energies of Hartree–Fock orbitals from PySCF 2.15.1. Those are in def2-TZVP. The level with the largest share (96%) of the orbital that ωB97X-D3(BJ)'s ion lacks is moved to ωB97M-V's vertical ionisation energy, as is any that lies above that, and the others keep Hartree–Fock's energies, which are often too deep. The rates depend strongly on those levels, so they're rougher than the peak. It's the total over all the ions that a collision gives, but leaves out excitation followed by autoionisation. Orbitals of like energies are listed together. Atoms beyond Ne have that basis uncontracted, and SBKJC core potentials, after Huo and Kim (Chem. Phys. Lett. 319, 576). Ionisation from those cores is left out.", "on_G₀W₀'s_levels": "The same sum, on ωB97X-D3(BJ)'s orbitals in that basis, with their binding energies from PySCF's G₀W₀ (density-fitted, by analytic continuation), and with no level moved. Each estimates a band of the photoelectron spectrum, without spin–orbit coupling, though beyond about 20 eV a real band often breaks up into satellites. Levels that DFT puts deeper than 40 eV only keep DFT's energies, and are marked so. A level's make-up is Löwdin's, in the free atoms' orbitals.", "dipole_and_polarisability": "ωB97M-V without its VV10 term, in PySCF, with all electrons in x2c-TZVPPall and diffuse functions. The polarisability is the electronic part alone, from the dipole in small static fields."}, "checks_against_measurements": ["On 13 measured peak cross sections of main-group molecules (etchants, CO2 and halides of Si, Ga, Ge and Sn), BEB on Hartree–Fock's levels is off by a mean of 1.54 Å² (20.6%), and it misses the limits that were set beforehand (20% in values, 50% in their differences, and 85% of those with the right sign). Its mean signed error is -9.8%, and its largest is 3.71 Å². Its differences between related molecules are 38% off, and 10 of the 11 that are clearly not zero have the right sign. On those 13, BEB on G₀W₀'s levels is off by 22.7%, and misses the limits too. On 7 more (alcohols, oxides of nitrogen and C2H2), which are too few to judge, the two are off by 12.5% and 20.6%, or 16.1% and 19.5% with a rough value for SiMe4.", "The rates, and the cross sections away from the peak, aren't checked.", "On 240 measured photoelectron bands up to 20 eV, of 50 small closed-shell molecules with no metal (matched in order), G₀W₀ is off by a mean of 0.24 eV (1.6%) and at most 1.0 eV, which passes the limit of 3% that was set beforehand. On 58 measured first bands of closed shells, many with heavy atoms, G₀W₀ is off by a mean of 0.15 eV (1.3%) and at most 0.5 eV, which passes the limit of 3% that was set beforehand. Radicals' aren't checked.", "On 16 measured polarisabilities (of hydrides, halides, three metallocenes and OsO4), ωB97M-V is off by a mean of 0.31 Å³ (3.6%), which passes the limit of 6% that was set beforehand, as do its trends. Its mean signed error is -2.2%, and its largest is 0.93 Å³. Its differences between related molecules are 11% off, and 23 of the 23 that are clearly not zero have the right sign."], "vertical_ionisation_energy_eV": {"ωB97M-V": 10.68, "PBE0-D3(BJ)": 10.39, "r²SCAN-D4": 10.1, "B2GP-PLYP-D3(BJ)": 10.61, "CCSD(T)": 10.82}, "Hartree–Fock_orbitals_[binding_eV,kinetic_eV,electrons]": [[11.7, 29.0, 2, "moved to the ionisation energy"], [12.9, 24.9, 6], [13.2, 23.3, 2], [14.0, 23.2, 2], [14.4, 21.7, 4], [16.2, 23.8, 6], [18.2, 26.4, 2], [20.4, 27.1, 2], [30.4, 15.6, 4], [31.5, 15.8, 4], [210.0, 296.8, 4]], "BEB_cross_section_Å²": {"12 eV": 0.158, "15 eV": 1.33, "20 eV": 4.84, "30 eV": 9.9, "50 eV": 14.1, "70 eV": 14.9, "100 eV": 14.4, "200 eV": 11.2, "500 eV": 6.46, "1000 eV": 3.88}, "its_peak": {"eV": 72, "Å²": 14.9}, "BEB_rate_coefficient_for_Maxwellian_electrons_m³_per_s": {"kT = 2 eV": {"value": 1.9e-16, "with_the_methods'_highest_and_lowest_ionisation_energies": [1.9e-16, 2.3e-16]}, "kT = 3 eV": {"value": 2.1e-15, "with_the_methods'_highest_and_lowest_ionisation_energies": [2e-15, 2.2e-15]}, "kT = 5 eV": {"value": 1.6e-14, "with_the_methods'_highest_and_lowest_ionisation_energies": [1.6e-14, 1.7e-14]}, "kT = 10 eV": {"value": 9.6e-14, "with_the_methods'_highest_and_lowest_ionisation_energies": [9.5e-14, 9.8e-14]}}, "on_G₀W₀'s_levels": {"G₀W₀_levels_[binding_eV,kinetic_eV,electrons,make-up]": [[11.0, 29.5, 2, "75% Cl 3p"], [12.2, 25.2, 6, "99% Cl 3p"], [12.5, 23.6, 2, "100% Cl 3p"], [13.1, 23.4, 2, "96% Cl 3p"], [13.7, 22.0, 4, "81% Cl 3p"], [15.1, 22.2, 2, "58% Cl 3p, 36% B 2p"], [15.2, 24.5, 4, "76% Cl 3p"], [16.9, 26.8, 2, "68% Cl 3p"], [18.4, 27.6, 2, "36% Cl 3p, 31% B 2s"], [25.8, 15.8, 4, "78% Cl 3s, 21% B 2p"], [26.7, 16.0, 4, "72% Cl 3s"], [189.3, 296.4, 4, "99% B 1s", "DFT's"]], "BEB_cross_section_Å²": {"12 eV": 0.112, "15 eV": 1.81, "20 eV": 5.88, "30 eV": 11.5, "50 eV": 15.9, "70 eV": 16.6, "100 eV": 15.9, "200 eV": 12.3, "500 eV": 7.01, "1000 eV": 4.2}, "its_peak": {"eV": 70, "Å²": 16.6}, "BEB_rate_coefficient_for_Maxwellian_electrons_m³_per_s": {"kT = 2 eV": 2.4e-16, "kT = 3 eV": 2.6e-15, "kT = 5 eV": 2e-14, "kT = 10 eV": 1.1e-13}, "agreement": "Its first level, at 10.98 eV, is 3% above ωB97M-V's vertical ionisation energy. Its peak is 11% above that on Hartree–Fock's levels, and its rate at kT = 3 eV is 25% above theirs."}, "in_ωB97M-V": {"dipole_moment_D": 0.0, "mean_polarisability_Å³": 12.3}, "atoms_in_ωB97X-D3(BJ)_Å": "Cl 0.000 0.000 0.000; B 0.861 -1.091 -1.050; Cl -0.030 -2.205 -2.051; B 2.548 -1.069 -1.095; Cl 3.382 -0.027 -2.214; Cl 3.466 -2.081 -0.014", "run_times": ["ωB97X-D3(BJ) relaxations of a neutral species, with its vibrations, and its single points in four functionals and with spin–orbit coupling, and its ions at that structure, its Hartree–Fock orbitals and its dipole in small fields, in PySCF (6 atoms): 514 s on 4 vCPUs (AMD EPYC).", "ωB97X-D3(BJ) single points of a neutral and its cation, with the neutral's Hartree–Fock orbitals and G0W0 levels, in PySCF (6 atoms): 72 s on 4 vCPUs (AMD EPYC)."]}